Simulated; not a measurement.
{"property": "adsorption energy beyond DFT", "adsorbate": "RuO4", "adsorbate_name": "ruthenium tetroxide", "adsorbate_formula": "O4Ru", "surface": "bare Mo(110)", "series": ["Adsorption of compounds of Ru on bare Mo(110), changing the ligands", "Adsorption of RuO4 on the close-packed faces of bare metals, changing the metal", "Adsorption of RuO4 on the metals, nitrides and oxides that meet in selective deposition, changing the surface"], "definition": "The energy of the slab with one adsorbate, less those of the relaxed clean slab and the free adsorbate, so that a negative one means binding. It has no zero-point, thermal or spin–orbit term.", "slab": "The slab was cut from the bulk crystal, with 4 atomic layers. The lowest 2 are held at the bulk's places. Its cell has 64 Mo, and one adsorbate on one side, which is 0.89 per nm².", "structures": "A value beyond DFT is from single points on r²SCAN+rVV10's lattice and structures, and not at its own minimum. The structure with the adsorbate is the lowest found in which it stays whole, from poses that learned potentials proposed. 3 of its O are each bonded to 3 Mo of the surface.", "methods": {"RPA": "Exact exchange and the RPA's correlation on PBEsol's orbitals, with PAW, cutoffs of 570 eV for the orbitals and 200 eV for the response, and the DFT code's own corrections for that cutoff and for the mesh. It takes the whole slab, without spin, in a cell 24 Å high, with a shifted 2×2 mesh, and the free adsorbate in a box. The slab has Fermi–Dirac smearing of 0.1 eV.", "the functionals": "Plane-wave PAW DFT, with a dipole correction and Gaussian smearing of 0.2 eV, extrapolated to none. r²SCAN+rVV10 relaxed the slabs at a cutoff of 570 eV with a Γ-centred 3×3 mesh. rev-vdW-DF2 and vdW-DF2 each relaxed the lowest structure and its references again, with no search of its own (so a looser form may be lower in it) and with the slab scaled to its own lattice, at 510 eV (570 for vdW-DF2). The free adsorbate is in a box, at Γ with 0.01 eV of smearing. The DFT code's cutoffs are the middle of a smooth edge, and its single points have its search for lower electronic states. The slab's runs have no spin, and that with the adsorbate was tested for a magnetic state."}, "known_errors": {"beyond DFT": "This sort of face and adsorbate is unchecked against measurements. Against 16 measured energies of NH₃ and small organic molecules on Cu, Ag, Au and Pt, RPA erred by 0.12 eV (18%) on average, and missed our marks for changes between like cases; r²SCAN+rVV10 erred by 0.22 eV (31%) in the same cases. In tests of convergence alone, a finer mesh or a higher response cutoff moved the RPA by 0.01 eV (1%) on average.", "the functionals": "Against 16 measured energies of NH₃ and small organic molecules on Cu, Ag, Au and Pt, r²SCAN+rVV10 failed our check. It missed them by 0.22 eV on average (31% of their mean), always binding too strongly, and changes between like cases by 0.22 eV (42%). The other methods' errors in the energies were 11% in rev-vdW-DF2, 34% in vdW-DF2 and 55% in RPBE (4 cases). None of those adsorbates had Ru. Against the RPA on its own structures, on Cu, Ru, Mo and TiN, r²SCAN+rVV10 bound molecules more strongly by 0.42 eV on average (44%, in 38 cases), and atoms and radicals by 0.45 eV (12%, in 17). rev-vdW-DF2 did so by 21% and 13%. In 70 random cases, two searches that were at least as thorough as this one differed by over 0.05 eV in five (by up to 1.2 eV, or about 50%), and in a sixth only one of them found a minimum with the molecule whole. So a lower structure is missed in a few per cent or more. In 25 cases, 1.3 to 2 times the area moved the energy by 0.02 eV on average (1%), and 0.19 at most. On ten metallic faces two more held layers moved CO's and O's energies by 0.06 eV on average (2%), and by 0.13 at most."}, "notes": ["In r²SCAN+rVV10 the search also met a lower product of a reaction, so the whole adsorbate is at best metastable."], "doubts": ["Some of these results are doubtful; see the notes after them."], "adsorption_energy_eV": {"RPA": -8.04, "r²SCAN+rVV10": -8.13, "rev-vdW-DF2": -7.3}, "agreement": "All the methods agree on the sign.", "structure": {"about": "In Å, from the slab's nearest atom, with z along the outward normal.", "cell_ang": [[10.891, 0.0, 0.0], [-3.63, 10.268, 0.0], [0.0, 0.0, 24.0]], "adsorbate": ["Ru 2.72 -0.02 2.66", "O 1.37 -0.83 1.31", "O 4.03 -0.94 1.34", "O 3.04 1.53 1.31", "O 2.66 0.03 4.31"], "nearest_atoms_of_the_slab": ["Mo 0.00 0.00 0.00", "Mo 1.80 2.54 0.00", "Mo 2.80 -0.07 -0.09", "Mo 3.79 -2.65 0.04", "Mo 5.56 -0.15 0.04", "Mo 4.56 2.44 0.05", "Mo 1.02 -2.57 0.05", "Mo 6.48 -2.67 -0.03", "Mo 4.60 -1.34 -2.15", "Mo 1.86 -1.37 -2.18", "Mo 3.71 1.25 -2.18", "Mo 3.70 5.06 -0.04", "Mo -1.74 -2.63 -0.04"]}, "notes_on_the_results": {"doubts": ["It counts as whole, but has 3 Ru–O bonds stretched by over 18%, and so has gone part of the way to a reaction."]}, "run_times": ["the RPA on PBEsol's orbitals, in the DFT code (69 atoms): 226 s on one H200.", "the RPA on PBEsol's orbitals, in the DFT code (64 atoms): 235 s on one H100.", "the RPA on PBEsol's orbitals, for the free adsorbate, in the DFT code (5 atoms): 15 s on one H200."]}